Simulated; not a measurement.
{"formula": "Ba2EuTaO6", "space_group": "R-3", "property": "relaxed structure and formation energy", "method": {"name": "r²SCAN", "program": "dft", "known_error": "On oxides and halides in our tests, it missed measured formation enthalpies by 0.07 eV per atom and volumes by 1% on average. Its competing phases and elements may have used any of our builds. Put on one zero, their energies agreed within 0.13 meV per atom in nine of ten, but about one magnetic run in fifty ended in another state."}, "notes": ["A learned potential took the relaxation's first steps, and DFT finished it. No distortion of lower symmetry was looked for, except any that an order of spins or orbitals brings, so the crystal may be unstable against one.", "The values with spin–orbit coupling rest on a further run, with no atom moved and the spins started along c. All the others leave it out.", "The hull is built from a list of measured and predicted phases of these elements, in the same method. Most of those were relaxed by a learned potential and then loosely by DFT, which in a few left the potential's cell as it was.", "In our tests the cohesive energies of 22 transition metals missed by 0.4 eV per atom on average, and a compound carries its elements' errors in proportion.", "The formation energy is relative to bcc Ba, distorted bcc Eu (antiferromagnetic in r²SCAN), bcc Ta and O₂ molecules.", "r²SCAN puts Eu's filled 4f levels too high, which narrows the gap of a compound of divalent Eu or closes it, and its volume can be 5% too small. It also binds trivalent Eu too weakly, by about 0.6 eV for each Eu atom beyond its usual error, in our test against measurement.", "Beside the open 4f shell of trivalent Ce, Eu or Yb, the gap in r²SCAN usually opens at the 4f levels, and was 4 to 8 times too narrow in our tests on five oxides.", "r²SCAN can choose the wrong magnetic order, or give one to a crystal that really has none."], "caution": "Some of these results are doubtful; see the notes after them.", "values": {"formation_energy_eV_per_atom": -3.267, "energy_above_hull_meV_per_atom": 0, "cohesive_energy_eV_per_atom": 6.39, "band_gap_eV": 0.57, "gap_is_direct": false, "least_direct_gap_eV": 0.79, "density_g_per_cm3": 7.56, "volume_Å3_per_atom": 15.46, "magnetic_order": "ferromagnetic", "kind_of_order_is_decided_in_this_method": false, "net_moment_μB_per_formula_unit": 6.0, "formation_energy_with_spin_orbit_eV_per_atom": -3.274, "band_gap_with_spin_orbit_eV": 0.49, "dimensions_of_bonding": 3, "is_polar": false, "nearest_neighbours_Å": {"Ta–O": 2.0, "Eu–O": 2.3, "Ba–O": 2.77}, "neighbours": {"Ba": "12 O at 2.77 to 3.29 Å [distorted BaO₁₂ cuboctahedron]", "Eu": "6 O at 2.30 Å [EuO₆ octahedron]", "Ta": "6 O at 2.00 Å [TaO₆ octahedron]", "O": "1 Ta at 2.00 Å, 1 Eu at 2.30 Å and 4 Ba at 2.77 to 3.29 Å"}, "shortest_distances_of_other_pairs_Å": {"Ba–Ta": 3.64, "Ba–Eu": 3.67}, "lowest_mixture_of_other_formulas": [{"formula": "Ba4Ta2O9", "space_group": "P6_3/m", "share_of_atoms": 0.75, "formation_energy_eV_per_atom": -3.232, "structure_is_from": "the Materials Project"}, {"formula": "Eu2O3", "space_group": "Ia-3", "share_of_atoms": 0.25, "formation_energy_eV_per_atom": -3.137}], "energy_above_that_mixture_meV_per_atom": -59}, "structure": {"cell": {"a": 6.053, "c": 14.618}, "sites": [["Ba", "6c", 0, 0, 0.2512], ["Eu", "3a", 0, 0, 0], ["Ta", "3b", 0, 0, 0.5], ["O", "18f", 0.0258, 0.4693, 0.2453]], "relaxed_in": "r²SCAN", "before_relaxation": {"source": "a guess, made by putting other elements into another crystal's structure, and relaxing or resizing it with learned potentials", "space_group": "R-3", "cell": {"a": 6.044, "c": 14.662}, "sites": [["Ba", "6c", 0, 0, 0.2506], ["Eu", "3a", 0, 0, 0], ["Ta", "3b", 0, 0, 0.5], ["O", "18f", 0.0245, 0.4698, 0.2449]]}}, "notes_on_the_results": {"notes": ["Through its 12 O, Ba shares faces with 6 Ba, 4 Eu and 4 Ta, and corners with 12 Ba. Through its 6 O, Eu shares faces with 8 Ba, and corners with 6 Ta. Through its 6 O, Ta shares faces with 8 Ba, and corners with 6 Eu.", "Another structure of this formula, one from the Materials Project in space group I4/m, lies 1 meV per atom above the crystal, which counts as a tie, and has nearly the same volume.", "The relaxed crystal is itself among the listed phases, one built by analogy with a form of Ba₂LaTaO₆.", "Its Eu has a moment of about 6 μB, which marks it as trivalent, or nearly so. The real trivalent ion has no moment in its ground state, since its orbital moment, which is left out here, cancels its spin. r²SCAN also puts its one empty majority-spin 4f level at or just above the Fermi level, which closes any real gap or makes it far too narrow.", "The magnetic order is undecided, since the lowest states are too close to rank with confidence.", "The gap depends on the order: in r²SCAN and on the same k-points, another state, with opposed spins and no net moment, has a gap that is 0.06 eV wider.", "The band gap is indirect, from Γ to the zone-boundary point k = (0, 0, 1.5). Both edges of the gap belong to the majority spin. The least direct gap within one spin lies at a point near k = (0.19, 0.22, 0.04). Here k is in the reciprocal axes of the conventional cell."]}, "run_times": {"relaxation_and_ground_state": ["The learned potential PET-OMat, first guess at the structure, which DFT may not use (10 atoms): 6 s on 4 vCPUs (AMD EPYC).", "r²SCAN single point, 3 runs (10 atoms, spin-polarised): from 7 s (5×5×5 k-mesh, light settings) to 16 s (128 k-points, light settings) on 4 vCPUs, summing to 38 s.", "r²SCAN single point, 7 runs (spin-polarised): from 9 s (20 atoms, 64 k-points, light settings) to 57 s (20 atoms, 162 k-points) on 16 vCPUs (Intel Xeon), summing to 3.3 min.", "r²SCAN relaxation (10 atoms, 5×5×5 k-mesh, spin-polarised, 5 steps): 11 s on 16 vCPUs (Intel Xeon).", "r²SCAN single point with band energies, 3 runs (10 atoms, 324 k-points, spin-polarised): from 9 s (bands at 15 k-points) to 21 s (bands at 146 k-points) on 16 vCPUs (Intel Xeon), summing to 49 s.", "r²SCAN single point with band energies (10 atoms, 80 k-points, bands at 14 k-points, spin-polarised): 11 s on 4 vCPUs (Intel Xeon).", "r²SCAN+SOC single point with band energies (10 atoms, 80 k-points, bands at 14 k-points): 54 s on 16 vCPUs (Intel Xeon).", "Together these used 87 vCPU-minutes."]}}